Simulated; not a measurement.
{"formula": "BaAu2Bi2", "space_group": "I4/mmm", "property": "plasma frequency and Fermi velocity", "method": {"name": "r²SCAN+rVV10", "program": "The DFT code and BoltzTraP2 26.3.1", "known_error": "In our tests on 28 metals, its plasma frequencies missed the measured ones by 13% in the median and were mostly too high, most of all in the magnets Fe and FeSn, at 1.7 and 2.6 times the measured."}, "notes": ["BoltzTraP2 interpolated the bands from 851 irreducible k-points. The sums over the Fermi surface are at 300 K, without spin–orbit coupling. The plasma frequency is Drude's, unscreened. All electrons are taken to have one mean free path λ, which isn't calculated. Correlations that make electrons heavier are left out."], "values": {"plasma_frequency_eV": 5.57, "rms_fermi_velocity_1e5_m_per_s": 8.82, "resistivity_times_mean_free_path_1e-16_ohm_m2": 15.7, "lowest_plasma_frequency_eV": 2.0, "highest_plasma_frequency_eV": 6.68, "resistivity_times_mean_free_path_along_best_axis_1e-16_ohm_m2": 11.4, "resistivity_times_mean_free_path_along_worst_axis_1e-16_ohm_m2": 66.2}, "structure": {"cell": {"a": 4.723, "c": 12.77}, "sites": [["Ba", "2a", 0, 0, 0], ["Au", "4e", 0, 0, 0.3962], ["Bi", "4d", 0, 0.5, 0.25]], "relaxed_in": "r²SCAN+rVV10", "starting_structure": "a calculated one from the Alexandria database"}, "ground_state": {"method": "r²SCAN+rVV10", "program": "dft", "energy_above_hull_meV_per_atom": 34, "magnetic_order": "none"}, "notes_on_the_results": {"notes": ["The plasma frequency is 6.68 eV in the ab plane and 2.00 along c, with a root mean square of 5.57. On their own k-mesh, these sums have 0.44 states per eV and atom at the Fermi level.", "The resistivity times λ is 11.4 × 10⁻¹⁶ Ω m² in the ab plane and 66.2 along c, with a harmonic mean of 15.7.", "The remaining notes are on the crystal's structure and ground state.", "The crystal lies 34 meV per atom above another structure of this formula, one built by analogy in space group P2_1/m."]}, "run_times": {"this_property": ["r²SCAN+rVV10 single point with band energies, 2 runs (5 atoms, 288 k-points): 15 s (bands at 60 k-points) and 17 s (bands at 153 k-points) on 4 vCPUs (Intel Xeon).", "r²SCAN+rVV10 single point with band energies, 5 runs (5 atoms, 288 k-points): from 8 s (bands at 320 k-points) to 25 s (bands at 851 k-points) on 16 vCPUs (Intel Xeon), summing to 62 s.", "BoltzTraP2, band interpolation and Boltzmann transport, 4 runs (5 atoms, 4 bands): from 9 s (60 irreducible k-points) to 13 s (851 irreducible k-points) on 4 vCPUs (Intel Xeon), summing to 45 s.", "Together these used 22 vCPU-minutes."]}}